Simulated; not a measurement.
{"formula": "Cs3Pb2I3Br4", "space_group": "Immm", "property": "effective masses", "method": {"name": "r²SCAN+rVV10 without spin–orbit coupling or phonons, as the bare bands' conductivity masses, averaged over each edge's carriers at 300 K", "program": "The DFT code and BoltzTraP2 26.3.1", "known_error": "Without spin–orbit coupling, masses in compounds of Tl, Pb, Bi, Po or At can be far off, and in our tests on two lead chalcogenides were about four times the measured ones or more."}, "notes": ["A carrier's mass is the harmonic mean over directions.", "The distance to the next band is the least at one k-point, among the states within 0.1 eV of the edge.", "Spin–orbit coupling on its heavy atoms can change the masses markedly.", "Values are capped at 50 mₑ. A heavier mass is only rough, and the interpolation's noise can make it far too light.", "Coordinates of k are in the reciprocal axes of the conventional cell.", "The remaining notes are on the crystal's structure and ground state.", "Without spin–orbit coupling, the gap in r²SCAN+rVV10 of a halide of Tl or Pb is typically about 10% too narrow.", "With spin–orbit coupling a gap in r²SCAN+rVV10 is usually too narrow, so it needn't be nearer the real one than the gap without."], "structure": {"cell": {"a": 5.888, "b": 6.234, "c": 30.391}, "sites": [["Cs", "2a", 0, 0, 0], ["Cs", "4i", 0, 0, 0.1817], ["Pb", "4i", 0, 0, 0.3931], ["I", "2c", 0.5, 0.5, 0], ["I", "4j", 0.5, 0, 0.0957], ["Br", "4i", 0, 0, 0.2973], ["Br", "4j", 0.5, 0, 0.3939]], "relaxed_in": "r²SCAN+rVV10", "starting_structure": "a calculated one from the Alexandria database"}, "values": {"electron_mass_mₑ": 0.23, "electron_masses_by_direction_mₑ": {"along b": 0.085, "along a": 0.94, "along c": "over 50"}, "electron_density_of_states_mass_mₑ": 0.84, "effective_density_of_conduction_states_at_300_K_per_cm3": 1.9e+19, "conduction_bottom_at": "zone-boundary point k = (0.5, 0.5, 0)", "distance_to_the_next_conduction_band_eV": 0.07, "hole_mass_mₑ": 0.31, "hole_masses_by_direction_mₑ": {"along b": 0.19, "along a": 0.23, "along c": "over 50"}, "hole_density_of_states_mass_mₑ": 0.67, "effective_density_of_valence_states_at_300_K_per_cm3": 1.4e+19, "valence_top_at": "zone-boundary point k = (0.5, 0.5, 0)", "distance_to_the_next_valence_band_eV": 0.19}, "ground_state": {"method": "r²SCAN+rVV10", "program": "dft", "energy_above_hull_meV_per_atom": 54, "magnetic_order": "none"}, "notes_on_the_results": {"notes": ["Electrons, whose edge lies at the zone-boundary point k = (0.5, 0.5, 0): 0.085 mₑ along b, 0.94 along a and 480 along c, with a harmonic mean of 0.23. Their density-of-states mass, with all bands and valleys, is 0.84 mₑ. At the edge's own wavevector, the next band lies 0.13 eV higher. Among the states within 0.1 eV of the edge, that vertical distance falls to about 0.07 eV.", "Holes, whose edge lies at the zone-boundary point k = (0.5, 0.5, 0): 0.19 mₑ along b, 0.23 along a and 5100 along c, with a harmonic mean of 0.31. Their density-of-states mass, with all bands and valleys, is 0.67 mₑ. At the edge's own wavevector, the next band lies 0.21 eV lower. Among the states within 0.1 eV of the edge, that vertical distance falls to about 0.19 eV."]}, "run_times": {"this_property": ["r²SCAN+rVV10 single point with band energies, 6 runs (12 atoms, 25 k-points): from 5 s (bands at 27 k-points) to 55 s (bands at 320 k-points) on 16 vCPUs, summing to 3.3 min.", "r²SCAN+rVV10 single point with band energies (12 atoms, 25 k-points, bands at 2 k-points): 11 s on 4 vCPUs (Intel Xeon).", "BoltzTraP2, band interpolation and Boltzmann transport (12 atoms, 6 bands, 547 irreducible k-points): 10 s on 4 vCPUs (AMD EPYC).", "Together these used 54 vCPU-minutes."]}}